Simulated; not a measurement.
{"formula": "TlScMo2O8", "space_group": "P-3m1", "property": "electric field gradients and quadrupole couplings", "method": {"name": "r²SCAN", "program": "dft", "known_error": "In our tests on 74 crystals, 83 quadrupole couplings of various elements lay typically 10% from the measured ones, and within 25% four times in five, though small ones can be far off."}, "notes": ["The gradients are for atoms at rest. Vzz is the tensor's principal value of largest size. A coupling is the size of eQVzz/h, for the isotope's tabulated quadrupole moment Q (Stone, IAEA, INDC(NDS)-0833, 2021). A site's number counts its element's sites in the structure's order.", "Spin–orbit coupling is left out, which can move the gradients at and beside Tl. In our tests it moved some heavy elements' by next to nothing, and Bi's in Bi₂Se₃ by over half.", "We haven't compared a gradient at Tl with measurement, so the known error doesn't cover it.", "The remaining notes are on the crystal's structure and ground state.", "A real form can lie above another if it is made at high pressure or temperature. DFT can also misrank two forms, as r²SCAN puts rutile above anatase, and hcp Co above bcc.", "In a wide-gap oxide of Ti, V, Nb, Ta, Mo or W, the gap in r²SCAN is typically 0 to 15% below the measured edge of absorption, by our tests."], "caution": "The crystal's structure or ground state is in some doubt; see the notes after the results.", "values": {"sites": {"Tl": {"Vzz_1e21_V_per_m2": -10.6, "asymmetry": 0.0}, "Sc": {"Vzz_1e21_V_per_m2": -0.89, "asymmetry": 0.0, "Vzz_axis": "along c", "isotope": "45Sc", "quadrupole_coupling_size_MHz": 4.72, "highest_NQR_line_MHz": 1.01}, "Mo": {"Vzz_1e21_V_per_m2": 1.65, "asymmetry": 0.0, "isotope": "95Mo", "quadrupole_coupling_size_MHz": 0.876, "highest_NQR_line_MHz": 0.263}, "O1": {"Vzz_1e21_V_per_m2": 0.38, "asymmetry": 0.0, "isotope": "17O", "quadrupole_coupling_size_MHz": 0.233, "highest_NQR_line_MHz": 0.07}, "O2": {"Vzz_1e21_V_per_m2": 2.68, "asymmetry": 0.29, "isotope": "17O", "quadrupole_coupling_size_MHz": 1.66, "highest_NQR_line_MHz": 0.489}}}, "structure": {"cell": {"a": 5.815, "c": 7.42}, "sites": [["Tl", "1a", 0, 0, 0], ["Sc", "1b", 0, 0, 0.5], ["Mo", "2d", "1/3", "2/3", 0.2545], ["O", "2d", "1/3", "2/3", 0.0225], ["O", "6i", 0.1658, 0.8342, 0.3311]], "relaxed_in": "r²SCAN", "starting_structure": "a calculated one from the Materials Project"}, "ground_state": {"method": "r²SCAN", "program": "dft", "energy_above_hull_meV_per_atom": 7, "magnetic_order": "none"}, "notes_on_the_results": {"notes": ["The remaining notes are on the crystal's structure and ground state.", "The crystal lies 7 meV per atom above another structure of this formula, one from the Materials Project in space group Pnma."]}, "run_times": {"this_property": ["r²SCAN single point with electric field gradients (12 atoms, 240 k-points): 11 s on 4 vCPUs (AMD EPYC)."]}}